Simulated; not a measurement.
{"formula": "Li2HgSnSe4", "space_group": "I-42m", "property": "relaxed structure and formation energy", "method": {"name": "r²SCAN+rVV10", "program": "dft", "known_error": "On compounds with a large volume per atom in our tests, it missed measured formation enthalpies by 0.06 eV per atom and volumes by 1.7% on average. Its competing phases and elements may have used any of our builds. Put on one zero, their energies agreed within 0.13 meV per atom in nine of ten, but about one magnetic run in fifty ended in another state."}, "notes": ["A learned potential took the relaxation's first steps, and DFT finished it. No distortion of lower symmetry was looked for, except any that an order of spins or orbitals brings, so the crystal may be unstable against one.", "The values with spin–orbit coupling rest on a further run, with no atom moved. All the others leave it out.", "The hull is built from a list of measured and predicted phases of these elements, in the same method. Most of those were relaxed by a learned potential and then loosely by DFT, which in a few left the potential's cell as it was.", "The gap in r²SCAN+rVV10 is typically 20 to 30% too narrow, by our tests.", "With spin–orbit coupling a gap in r²SCAN+rVV10 is usually too narrow, so it needn't be nearer the real one than the gap without."], "values": {"formation_energy_eV_per_atom": -0.786, "energy_above_hull_meV_per_atom": 0, "cohesive_energy_eV_per_atom": 3.07, "band_gap_eV": 1.26, "gap_is_direct": true, "least_direct_gap_eV": 1.26, "density_g_per_cm3": 5.24, "volume_Å3_per_atom": 25.72, "magnetic_order": "none", "formation_energy_with_spin_orbit_eV_per_atom": -0.788, "band_gap_with_spin_orbit_eV": 1.15, "least_direct_gap_with_spin_orbit_eV": 1.15, "dimensions_of_bonding": 3, "is_polar": false, "nearest_neighbours_Å": {"Li–Se": 2.51, "Sn–Se": 2.54, "Hg–Se": 2.68}, "neighbours": {"Li": "4 Se at 2.51 Å [LiSe₄ tetrahedron]", "Hg": "4 Se at 2.68 Å [HgSe₄ tetrahedron]", "Sn": "4 Se at 2.54 Å [SnSe₄ tetrahedron, angles 104 to 112°]", "Se": "2 Li at 2.51 Å, 1 Sn at 2.54 Å and 1 Hg at 2.68 Å"}, "lowest_mixture_of_other_formulas": [{"formula": "Li2SnSe3", "space_group": "Cc", "share_of_atoms": 0.75, "formation_energy_eV_per_atom": -0.949, "structure_is_from": "the Materials Project"}, {"formula": "HgSe", "space_group": "P3_221", "share_of_atoms": 0.25, "formation_energy_eV_per_atom": -0.254, "structure_is_from": "the Materials Project"}], "energy_above_that_mixture_meV_per_atom": -12}, "measured": ["Measured on Li2HgSnSe4 (Pmn21): band gap 1.93 eV (single crystal).", "Measured on Li2HgSnSe4 (Pmn21): density 5.219 g/cm³ (single crystal, calculated from X-ray cell)."], "structure": {"cell": {"a": 5.92, "c": 11.741}, "sites": [["Li", "4d", 0, 0.5, 0.25], ["Hg", "2a", 0, 0, 0], ["Sn", "2b", 0, 0, 0.5], ["Se", "8i", 0.2397, 0.2397, 0.3675]], "relaxed_in": "r²SCAN+rVV10", "before_relaxation": {"source": "a calculated one, made by putting other elements into a structure from the Materials Project or the Crystallography Open Database and relaxing it with the learned potential PET-OMat", "space_group": "I-42m", "cell": {"a": 6.038, "c": 11.873}, "sites": [["Li", "4d", 0, 0.5, 0.25], ["Hg", "2a", 0, 0, 0], ["Sn", "2b", 0, 0, 0.5], ["Se", "8i", 0.2392, 0.2392, 0.3675]]}}, "notes_on_the_results": {"notes": ["Through its 4 Se, Li shares corners with 4 Li (Li–Se–Li 113°), 4 Hg and 4 Sn. Through its 4 Se, Hg shares corners with 8 Li and 4 Sn. Through its 4 Se, Sn shares corners with 8 Li and 4 Hg.", "The formation energy is relative to bcc Li, solid Hg, grey Sn and trigonal Se.", "The HgSe in the mixture lies 24 meV per atom below its usual form, which is in space group F-43m (COD 9000047).", "Another structure of this formula, one from Alexandria in space group Pmn2_1, is level with the crystal, and has nearly the same volume.", "No moments survive from a start with parallel spins.", "The band gap is direct, at Γ."]}, "run_times": {"relaxation_and_ground_state": ["r²SCAN+rVV10 single point, 3 runs (8 atoms): from 4 s (32 k-points) to 19 s (200 k-points) on 4 vCPUs, summing to 37 s.", "r²SCAN+rVV10 relaxation (8 atoms, 75 k-points, 5 steps): 20 s on 4 vCPUs (Intel Xeon Platinum 8488C).", "r²SCAN+rVV10 single point with band energies, 2 runs (8 atoms, 75 k-points): 14 s (bands at 13 k-points) and 19 s (bands at 49 k-points) on 4 vCPUs (Intel Xeon).", "r²SCAN+rVV10+SOC single point with band energies, 2 runs (8 atoms, 32 k-points): 7 s (bands at 8 k-points) and 17 s (with a search for the band edges over many further k-points) on 16 vCPUs.", "Together these used 12 vCPU-minutes."]}}